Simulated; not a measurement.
{"formula": "Hg2Zn2OF6", "space_group": "Fd-3m", "property": "band gap", "method": {"name": "HSE06, without phonons or spin–orbit coupling, but for the values that name the coupling", "program": "dft", "known_error": "In our tests on 31 oxides and halides of Zn, Cd, Ga, In, Ge, Sn or Sb, HSE06's gap was nearly always narrower than the measured one, by 0.55 eV on average."}, "notes": ["The change that spin–orbit coupling makes to the gap is from HSE06 made self-consistent with it."], "structure": {"origin_choice": 2, "cell": {"a": 10.426}, "sites": [["Hg", "16c", 0, 0, 0], ["Zn", "16d", 0.5, 0.5, 0.5], ["O", "8a", 0.125, 0.125, 0.125], ["F", "48f", 0.4246, 0.125, 0.125]], "relaxed_in": "r²SCAN", "starting_structure": "a measured one from the Crystallography Open Database"}, "values": {"band_gap_eV": 2.57, "gap_type": "direct", "valence_top_at": "Γ", "conduction_bottom_at": "Γ", "least_direct_gap_eV": 2.57, "band_gap_with_spin_orbit_eV": 2.34, "least_direct_gap_with_spin_orbit_eV": 2.34}, "ground_state": {"method": "r²SCAN", "program": "dft", "energy_above_hull_meV_per_atom": 0, "band_gap_eV": 1.33, "band_gap_with_spin_orbit_eV": 1.15, "magnetic_order": "none"}, "run_times": {"this_property": ["HSE06 single point, 2 runs (22 atoms): 14 s (16 k-points) and 28 s (4×4×4 k-mesh) on 16 vCPUs (AMD EPYC).", "HSE06+SOC single point (22 atoms, 16 k-points): 79 s on 16 vCPUs (AMD EPYC).", "Together these used 32 vCPU-minutes."]}}